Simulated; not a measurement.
{"material": "amorphous B₂Si₂O₇ on monolayer MoS₂", "family": "amorphous insulators on monolayer channels", "design": {"channel": "MoS2", "host": "B", "guest": "Si", "share": 0.5, "nitrogen": 0}, "what": "one periodic stack of amorphous B₂Si₂O₇ and monolayer MoS₂, with two interfaces", "formula": "Mo12B24H8O88S24Si24", "method": "A stack is periodic, with one perfect trigonal prismatic sheet of 12 formula units between the two faces of a film of the insulator. The film was melted and quenched alone by the learned potential PET-MAD, with every mass set to 25 u, and four hydrogens on each face, which extra anions balance (two H₂O in an oxide). Restraints kept it within 21 Å, the anions apart, and each hydrogen on an anion near its face. That potential, with D3's dispersion, laid the sheet on the film and set the stack's height. Then r²SCAN+rVV10 relaxed its atoms for up to about eight steps at Γ, and r²SCAN at one other k-point lined up the sheet and the film's middle by the potentials at their atoms. The insulator's edges are medians over 6 cells of the glass alone, which PET-MAD quenched and r²SCAN relaxed. They are from PBE0 with 1/ε∞ of exact exchange, in one snapshot of PET-MAD's zero-point and 300 K vibrations. The sheet is cut from the 2H crystal, as r²SCAN+rVV10 relaxes that. Its edges are the free sheet's in HSE06, each moved as spin–orbit coupling moves r²SCAN's. The code is our DFT code, but for the crystal, the spin–orbit shifts and the glass's ε∞, which are VASP's.", "check_against_measurements": {"summary": "This method failed its check, against 20 barriers for holes by photoemission on MoS₂ and WS₂ of one or more layers. A change of insulator was 1.31 eV off (root mean square), where 0.5 was allowed and predicting no change gives 1.28. The values were 1.0 eV off, and the worst, one each of TiO₂ and ZnO, 2.5 eV. Three changes of channel on silica were 0.95 eV off, against 0.57. Six conduction edges by internal photoemission were from 0.4 eV too low to 1.4 eV too high. These figures are from before hydrogen was tethered to the anions in the melt. The channel's gap, which the barrier for electrons subtracts, is unchecked, as are the density, the permittivity and the bonds.", "properties": {}}, "caveats": ["The barriers rest on the dipoles of the film's faces, which the potential and the assumed amount of hydrogen set, and the standard errors leave that out. The potential feels no long-range field, and nothing keeps a film unpolarised. So a stack's barriers are for the film's middle, between faces whose own can differ by 2 eV. An insulator that is grown on a sheet may meet it quite differently, and its screening of the sheet's gap isn't included.", "A stack has a gap if r²SCAN gives it over 0.3 eV at its one k-point. The others are averaged in, and the mean is unsound if they are the majority.", "By our own rule, a cell is partly crystallised if its cations' strongest Bragg peak is over half a perfect crystal's. Glassy ones have 0.15 to 0.4 of it, and some lie between.", "The hybrid's gaps of these glasses can miss those of real films by about 2 eV either way. Silica's is 9.9 eV against a measured 8.9 (Afanas'ev and Stesmans, 2000).", "The quick quench leaves defects in some films, such as molecules of water, or silicon with under four anions."], "against_photoemission": "This very pair wasn't compared. In the check's SiO₂ on monolayer MoS₂, the insulator's conduction edge over the channel's valence edge is 1.41 eV above one group's measured value. In the check's SiO₂ on multilayer MoS₂, the insulator's conduction edge over the channel's valence edge is 0.97 eV above one group's measured value. This design may miss by another amount.", "this_stack": {"electron_barrier_ev": 3.544, "hole_barrier_ev": 4.795, "r2scan_gap_at_one_k_point_ev": 2.13}, "mean_of_all_stacks": {"electron_barrier_ev": 3.358, "hole_barrier_ev": 4.98, "percent_with_a_gap": 100.0}, "partly_crystallised": false, "strongest_bragg_peak_of_the_cations": 0.2, "closest_pair_across_without_hydrogen": {"atoms": "S–B", "angstrom": 3.12}, "hydrogens_on_no_anion": 0, "oxygens_with_two_or_more_hydrogens": 0, "silicons_with_under_four_anions": 0, "quench_ps": 13.8, "structure_from_learned_potential": {"lattice_angstrom": [[11.0, 0.0, 0.0], [-5.5, 9.526, 0.0], [0.0, 0.0, 27.85]], "sites_fractional": [["Mo", 0.1673, 0.6702, 0.0563], ["S", 0.8347, 0.3368, 0.0006], ["S", 0.8337, 0.3373, 0.1123], ["Mo", 0.3337, 0.0017, 0.0556], ["S", 0.0006, 0.6693, 0.0003], ["S", 0.0005, 0.6704, 0.1121], ["Mo", 0.1674, 0.1692, 0.0564], ["S", 0.833, 0.8358, 0.0008], ["S", 0.8351, 0.8364, 0.1125], ["Mo", 0.3351, 0.5038, 0.0569], ["S", 0.0007, 0.1698, 0.0009], ["S", 0.0013, 0.1701, 0.1125], ["Mo", 0.5007, 0.8355, 0.0568], ["S", 0.1679, 0.503, 0.0009], ["S", 0.1672, 0.5039, 0.1125], ["Mo", 0.5006, 0.3367, 0.0562], ["S", 0.1666, 0.0025, 0.0001], ["S", 0.1674, 0.0016, 0.1115], ["Mo", 0.6674, 0.6699, 0.057], ["S", 0.3339, 0.337, 0.0011], ["S", 0.3341, 0.336, 0.1125], ["Mo", 0.8341, 0.0025, 0.0568], ["S", 0.5019, 0.67, 0.0014], ["S", 0.5012, 0.6704, 0.113], ["Mo", 0.6678, 0.17, 0.0564], ["S", 0.3352, 0.8353, 0.0005], ["S", 0.3341, 0.8369, 0.1122], ["Mo", 0.8345, 0.5035, 0.0564], ["S", 0.5014, 0.17, 0.0001], ["S", 0.4992, 0.1693, 0.111], ["Mo", 0.9999, 0.8354, 0.056], ["S", 0.6677, 0.5041, 0.0007], ["S", 0.6675, 0.5024, 0.1124], ["Mo", 0.0003, 0.3364, 0.0567], ["S", 0.6674, 0.0024, 0.0012], ["S", 0.667, 0.0032, 0.1125], ["O", 0.9572, 0.4052, 0.2939], ["O", 0.3672, 0.1672, 0.3768], ["O", 0.9381, 0.2262, 0.3477], ["O", 0.2772, 0.7697, 0.8878], ["O", 0.2905, 0.0715, 0.6815], ["O", 0.5415, 0.4055, 0.8414], ["Si", 0.9811, 0.5616, 0.2818], ["Si", 0.6007, 0.8027, 0.6019], ["B", 0.3358, 0.6272, 0.5878], ["O", 0.9109, 0.4154, 0.3756], ["O", 0.6404, 0.7441, 0.6494], ["O", 0.6648, 0.9385, 0.4804], ["B", 0.0313, 0.6846, 0.5175], ["O", 0.793, 0.9658, 0.379], ["O", 0.9593, 0.1001, 0.6144], ["Si", 0.7582, 0.4708, 0.7117], ["O", 0.1396, 0.6115, 0.6845], ["O", 0.6787, 0.5913, 0.4291], ["O", 0.5832, 0.6886, 0.7643], ["Si", 0.4968, 0.3134, 0.3935], ["B", 0.0873, 0.3423, 0.7268], ["O", 0.2222, 0.5797, 0.558], ["B", 0.4348, 0.3776, 0.8691], ["Si", 0.4205, 0.6474, 0.7706], ["B", 0.5891, 0.5809, 0.3927], ["B", 0.938, 0.3489, 0.3388], ["O", 0.7475, 0.1728, 0.4134], ["O", 0.1038, 0.993, 0.7856], ["O", 0.7932, 0.7859, 0.3141], ["B", 0.3211, 0.7005, 0.4347], ["O", 0.3058, 0.6314, 0.477], ["O", 0.9975, 0.7644, 0.4883], ["O", 0.5908, 0.6985, 0.3759], ["Si", 0.6989, 0.8341, 0.3446], ["O", 0.245, 0.8947, 0.3687], ["O", 0.2976, 0.9509, 0.7807], ["O", 0.0629, 0.4409, 0.7465], ["O", 0.7499, 0.88, 0.8281], ["O", 0.893, 0.7717, 0.6313], ["O", 0.9589, 0.8315, 0.2415], ["O", 0.6789, 0.5233, 0.5189], ["O", 0.9224, 0.5387, 0.7228], ["B", 0.3214, 0.1935, 0.6577], ["O", 0.0112, 0.6802, 0.5663], ["Si", 0.5926, 0.2784, 0.6298], ["Si", 0.6632, 0.4663, 0.4654], ["O", 0.076, 0.6634, 0.3246], ["O", 0.643, 0.3488, 0.5767], ["Si", 0.8151, 0.7093, 0.268], ["O", 0.2144, 0.9752, 0.8557], ["B", 0.2993, 0.367, 0.768], ["O", 0.6601, 0.562, 0.5994], ["Si", 0.2755, 0.102, 0.2401], ["O", 0.5787, 0.1688, 0.2126], ["B", 0.2062, 0.6067, 0.5114], ["Si", 0.7072, 0.9844, 0.8556], ["O", 0.4476, 0.8268, 0.4282], ["O", 0.8556, 0.8249, 0.7514], ["O", 0.0516, 0.6035, 0.2289], ["O", 0.8289, 0.1874, 0.2145], ["O", 0.7446, 0.1201, 0.5853], ["Si", 0.0161, 0.9312, 0.736], ["Si", 0.7254, 0.8376, 0.7714], ["O", 0.0939, 0.6181, 0.4967], ["Si", 0.4095, 0.7588, 0.8688], ["O", 0.8288, 0.0841, 0.8928], ["O", 0.2258, 0.6575, 0.399], ["O", 0.2191, 0.2242, 0.6461], ["O", 0.55, 0.1175, 0.6245], ["O", 0.7009, 0.9558, 0.7441], ["B", 0.6391, 0.0198, 0.7682], ["O", 0.3212, 0.6195, 0.6365], ["B", 0.9502, 0.0733, 0.4792], ["O", 0.4885, 0.1707, 0.8008], ["O", 0.7437, 0.8852, 0.5706], ["O", 0.4562, 0.2882, 0.6461], ["B", 0.6621, 0.4768, 0.5649], ["O", 0.0093, 0.0445, 0.7017], ["B", 0.9908, 0.8792, 0.5049], ["B", 0.471, 0.0369, 0.2209], ["O", 0.0328, 0.2875, 0.6828], ["O", 0.0186, 0.9169, 0.5524], ["O", 0.4948, 0.4522, 0.3734], ["Si", 0.485, 0.9052, 0.2965], ["O", 0.3443, 0.765, 0.3141], ["B", 0.2714, 0.6275, 0.68], ["O", 0.9658, 0.9575, 0.4733], ["O", 0.1221, 0.069, 0.2205], ["O", 0.0888, 0.8586, 0.7055], ["O", 0.7206, 0.5861, 0.693], ["B", 0.6189, 0.0516, 0.6094], ["Si", 0.5249, 0.3273, 0.7889], ["O", 0.6696, 0.4098, 0.7608], ["Si", 0.0554, 0.1625, 0.6607], ["O", 0.2535, 0.0556, 0.296], ["B", 0.0407, 0.5308, 0.7177], ["O", 0.3879, 0.3146, 0.762], ["O", 0.1699, 0.2959, 0.7479], ["O", 0.3535, 0.6493, 0.7195], ["O", 0.4084, 0.7487, 0.8098], ["O", 0.844, 0.5815, 0.2801], ["O", 0.687, 0.0754, 0.8131], ["B", 0.991, 0.9626, 0.2293], ["B", 0.5591, 0.8821, 0.4559], ["O", 0.7135, 0.3524, 0.6705], ["O", 0.6387, 0.3176, 0.3747], ["O", 0.6767, 0.6541, 0.2349], ["O", 0.165, 0.8967, 0.624], ["Si", 0.7304, 0.6662, 0.6441], ["O", 0.6174, 0.888, 0.3098], ["O", 0.5227, 0.0165, 0.7496], ["O", 0.4785, 0.0379, 0.3214], ["Si", 0.8458, 0.0551, 0.5716], ["B", 0.8575, 0.094, 0.2198], ["Si", 0.2222, 0.7437, 0.3519], ["O", 0.8794, 0.9898, 0.2258], ["Si", 0.7682, 0.3289, 0.4064], ["O", 0.3413, 0.4892, 0.7921], ["B", 0.2048, 0.9744, 0.8067], ["B", 0.4366, 0.0459, 0.7766], ["O", 0.3822, 0.2677, 0.2314], ["O", 0.5098, 0.331, 0.4518], ["O", 0.7784, 0.4175, 0.4545], ["O", 0.414, 0.629, 0.894], ["Si", 0.0195, 0.814, 0.5943], ["O", 0.9677, 0.1527, 0.4389], ["O", 0.9306, 0.1185, 0.5225], ["O", 0.5535, 0.9124, 0.62], ["O", 0.4698, 0.6854, 0.5701], ["Si", 0.8617, 0.1274, 0.3954], ["O", 0.3359, 0.0108, 0.2137], ["Si", 0.3387, 0.0412, 0.3408], ["O", 0.5585, 0.8966, 0.8837], ["O", 0.4924, 0.9322, 0.2389], ["O", 0.3309, 0.3448, 0.8938], ["B", 0.1826, 0.9398, 0.6707], ["H", 0.6731, 0.1805, 0.2163], ["H", 0.661, 0.5889, 0.2094], ["H", 0.4763, 0.2869, 0.2243], ["H", 0.1093, 0.5648, 0.2194], ["H", 0.2619, 0.8453, 0.8773], ["H", 0.1465, 0.9927, 0.8713], ["H", 0.3403, 0.5321, 0.8924], ["H", 0.7982, 0.0863, 0.9251]]}, "structure_after_r2scan": {"lattice_angstrom": [[11.0, 0.0, 0.0], [-5.5, 9.526, 0.0], [0.0, 0.0, 27.85]], "sites_fractional": [["Mo", 0.2295, 0.7588, 0.0548], ["S", 0.8972, 0.4263, 0.999], ["S", 0.896, 0.4254, 0.1114], ["Mo", 0.397, 0.0927, 0.0547], ["S", 0.0631, 0.759, 0.9988], ["S", 0.0639, 0.7594, 0.1113], ["Mo", 0.2302, 0.2593, 0.0549], ["S", 0.8967, 0.9256, 0.9991], ["S", 0.8971, 0.9259, 0.1112], ["Mo", 0.3967, 0.5926, 0.0552], ["S", 0.0636, 0.2595, 0.999], ["S", 0.0635, 0.2587, 0.1113], ["Mo", 0.5633, 0.9251, 0.0545], ["S", 0.2292, 0.5915, 0.9992], ["S", 0.2298, 0.5927, 0.1113], ["Mo", 0.5629, 0.426, 0.0549], ["S", 0.23, 0.0925, 0.9987], ["S", 0.2307, 0.0926, 0.1107], ["Mo", 0.7299, 0.7593, 0.0552], ["S", 0.3968, 0.4267, 0.9991], ["S", 0.3965, 0.4257, 0.1112], ["Mo", 0.8972, 0.0927, 0.055], ["S", 0.5635, 0.7582, 0.9989], ["S", 0.5634, 0.7597, 0.1113], ["Mo", 0.7299, 0.2599, 0.0549], ["S", 0.3964, 0.9255, 0.9986], ["S", 0.397, 0.925, 0.1102], ["Mo", 0.8972, 0.5927, 0.0552], ["S", 0.5632, 0.2597, 0.9986], ["S", 0.5631, 0.2599, 0.1108], ["Mo", 0.0637, 0.9256, 0.055], ["S", 0.7304, 0.593, 0.9991], ["S", 0.7298, 0.5922, 0.111], ["Mo", 0.0629, 0.4253, 0.0554], ["S", 0.7306, 0.0932, 0.9989], ["S", 0.7293, 0.0921, 0.1105], ["O", 0.9561, 0.3755, 0.2903], ["O", 0.3405, 0.1265, 0.3763], ["O", 0.9251, 0.1861, 0.3418], ["O", 0.2888, 0.7957, 0.8858], ["O", 0.286, 0.07, 0.6801], ["O", 0.5097, 0.3859, 0.8504], ["Si", 0.9651, 0.5271, 0.2806], ["Si", 0.5837, 0.7907, 0.6018], ["B", 0.3157, 0.6152, 0.5905], ["O", 0.883, 0.3657, 0.3697], ["O", 0.6227, 0.7234, 0.6469], ["O", 0.645, 0.8907, 0.4729], ["B", 0.0084, 0.6634, 0.5209], ["O", 0.7895, 0.9237, 0.3708], ["O", 0.9521, 0.0913, 0.6106], ["Si", 0.7405, 0.4677, 0.7205], ["O", 0.1181, 0.6004, 0.6857], ["O", 0.6609, 0.5378, 0.436], ["O", 0.5709, 0.6816, 0.7596], ["Si", 0.473, 0.2685, 0.3942], ["B", 0.0755, 0.3327, 0.7241], ["O", 0.1982, 0.56, 0.5624], ["B", 0.3934, 0.3557, 0.8728], ["Si", 0.4111, 0.6452, 0.7703], ["B", 0.575, 0.5378, 0.4], ["B", 0.9231, 0.3082, 0.3334], ["O", 0.7176, 0.1164, 0.402], ["O", 0.0915, 0.9902, 0.784], ["O", 0.7444, 0.7126, 0.312], ["B", 0.2858, 0.6553, 0.4367], ["O", 0.2727, 0.5926, 0.4803], ["O", 0.9672, 0.7354, 0.491], ["O", 0.5848, 0.6614, 0.3854], ["Si", 0.6736, 0.7803, 0.3453], ["O", 0.2146, 0.8531, 0.3718], ["O", 0.3047, 0.9817, 0.7782], ["O", 0.0386, 0.4217, 0.7447], ["O", 0.7433, 0.8628, 0.825], ["O", 0.8861, 0.7721, 0.6335], ["O", 0.9235, 0.7787, 0.2412], ["O", 0.665, 0.4404, 0.5227], ["O", 0.9063, 0.5338, 0.7281], ["B", 0.3159, 0.1901, 0.6554], ["O", 0.9979, 0.6694, 0.57], ["Si", 0.5926, 0.2714, 0.6433], ["Si", 0.6457, 0.4042, 0.4674], ["O", 0.0388, 0.6236, 0.3275], ["O", 0.6905, 0.3712, 0.6005], ["Si", 0.7797, 0.6497, 0.2649], ["O", 0.2461, 0.0485, 0.8505], ["B", 0.2879, 0.3627, 0.7688], ["O", 0.6733, 0.5744, 0.5886], ["Si", 0.2439, 0.0454, 0.2396], ["O", 0.5392, 0.0998, 0.207], ["B", 0.178, 0.5783, 0.5152], ["Si", 0.7106, 0.9711, 0.8548], ["O", 0.4158, 0.7755, 0.4273], ["O", 0.8461, 0.8127, 0.7464], ["O", 0.05, 0.5893, 0.231], ["O", 0.7903, 0.1361, 0.2265], ["O", 0.7337, 0.1102, 0.5861], ["Si", 0.0088, 0.9238, 0.7339], ["Si", 0.7173, 0.8266, 0.768], ["O", 0.0674, 0.593, 0.5005], ["Si", 0.4102, 0.7624, 0.8698], ["O", 0.8419, 0.0673, 0.8889], ["O", 0.1859, 0.613, 0.4028], ["O", 0.2124, 0.2178, 0.6424], ["O", 0.5502, 0.1133, 0.6314], ["O", 0.6984, 0.9507, 0.7427], ["B", 0.6365, 0.0125, 0.7685], ["O", 0.3074, 0.6139, 0.6395], ["B", 0.9216, 0.0439, 0.4763], ["O", 0.5183, 0.191, 0.7962], ["O", 0.7259, 0.8734, 0.57], ["O", 0.4518, 0.2854, 0.6447], ["B", 0.676, 0.4611, 0.5707], ["O", 0.0039, 0.0364, 0.6982], ["B", 0.9654, 0.8545, 0.5054], ["B", 0.4334, 0.9724, 0.2208], ["O", 0.025, 0.2785, 0.6796], ["O", 0.0035, 0.9029, 0.5517], ["O", 0.4756, 0.4135, 0.3791], ["Si", 0.4495, 0.8508, 0.3002], ["O", 0.3055, 0.7141, 0.3179], ["B", 0.2524, 0.6217, 0.6821], ["O", 0.9349, 0.9265, 0.473], ["O", 0.0908, 0.0139, 0.2207], ["O", 0.0882, 0.855, 0.7053], ["O", 0.7047, 0.5608, 0.6851], ["B", 0.6125, 0.0444, 0.6128], ["Si", 0.5173, 0.3354, 0.7951], ["O", 0.6605, 0.4538, 0.7709], ["Si", 0.0482, 0.1542, 0.6572], ["O", 0.2235, 0.0076, 0.2966], ["B", 0.0199, 0.519, 0.7192], ["O", 0.3729, 0.3043, 0.7682], ["O", 0.1639, 0.2933, 0.745], ["O", 0.333, 0.6497, 0.7223], ["O", 0.4108, 0.7494, 0.8109], ["O", 0.8176, 0.5273, 0.2758], ["O", 0.6837, 0.0621, 0.8139], ["B", 0.9599, 0.9129, 0.2324], ["B", 0.5332, 0.8311, 0.4518], ["O", 0.6736, 0.3149, 0.6947], ["O", 0.6115, 0.2726, 0.3719], ["O", 0.645, 0.5943, 0.2301], ["O", 0.1577, 0.895, 0.6231], ["Si", 0.7221, 0.6563, 0.6398], ["O", 0.5771, 0.8275, 0.3158], ["O", 0.5211, 0.012, 0.7504], ["O", 0.4467, 0.9873, 0.3236], ["Si", 0.8312, 0.0428, 0.5701], ["B", 0.8267, 0.0484, 0.2313], ["Si", 0.1848, 0.6994, 0.3551], ["O", 0.8539, 0.9476, 0.2365], ["Si", 0.7415, 0.275, 0.4003], ["O", 0.3298, 0.4867, 0.7915], ["B", 0.2131, 0.0081, 0.8037], ["B", 0.4468, 0.0612, 0.7752], ["O", 0.3527, 0.2093, 0.2292], ["O", 0.4899, 0.2746, 0.4528], ["O", 0.7563, 0.3543, 0.451], ["O", 0.3899, 0.6222, 0.8954], ["Si", 0.0093, 0.808, 0.5955], ["O", 0.9405, 0.118, 0.4347], ["O", 0.9036, 0.0969, 0.5185], ["O", 0.5438, 0.904, 0.6221], ["O", 0.448, 0.6771, 0.5709], ["Si", 0.8428, 0.0825, 0.3877], ["O", 0.2973, 0.9452, 0.2159], ["Si", 0.3088, 0.9959, 0.3417], ["O", 0.566, 0.8867, 0.8853], ["O", 0.4584, 0.8739, 0.2425], ["O", 0.2813, 0.325, 0.8918], ["B", 0.1788, 0.9375, 0.67], ["H", 0.6341, 0.1161, 0.2138], ["H", 0.651, 0.5648, 0.198], ["H", 0.4453, 0.2286, 0.2199], ["H", 0.1278, 0.5757, 0.224], ["H", 0.2938, 0.8839, 0.8786], ["H", 0.1811, 0.0696, 0.8666], ["H", 0.3105, 0.5288, 0.8917], ["H", 0.8239, 0.0974, 0.9192]]}, "definitions": "The barrier for holes is the channel's valence edge less the insulator's, and that for electrons is the insulator's conduction edge less the channel's. By our own rule, the glass's valence edge passes over one filled level for every 20 anions, which in oxides usually puts it 0.2 to 0.7 eV under the highest, and with nitrogen can put it further. Its conduction edge passes over up to as many empty levels that are spread over fewer than ten atoms.", "run_times": ["r²SCAN and HSE06 on the channel in our DFT code, 2 runs (3 to 12 atoms): 8 to 30 s each on 16 vCPUs (AMD EPYC, Intel Xeon).", "melt, quench and vibrations of the glass with PET-MAD, 6 runs (121 atoms): 1,122 to 1,188 s each on 4 vCPUs (Intel Xeon).", "r²SCAN relaxation of the glass in our DFT code, 6 runs (121 atoms): 136 to 361 s each on 16 vCPUs (AMD EPYC, Intel Xeon).", "levels of the glass in our DFT code, once with HSE06 and twice with dielectric-dependent PBE0, 6 runs (121 atoms): 180 to 384 s each on 16 vCPUs (AMD EPYC, Intel Xeon).", "melt and quench of the film with PET-MAD, 16 runs (144 atoms): 897 to 1,609 s each on 4 vCPUs (AMD EPYC, Intel Xeon).", "relaxation of the sheet on the film with PET-MAD and D3, 16 runs (180 atoms): 294 to 1,223 s each on 4 vCPUs (AMD EPYC, Intel Xeon).", "r²SCAN+rVV10 relaxation of the stack in our DFT code, 16 runs (180 atoms): 64 to 187 s each on 16 vCPUs (AMD EPYC, Intel Xeon)."]}